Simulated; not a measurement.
{"formula": "GeSb2Te4", "space_group": "R-3m", "property": "vacancy", "of": {"defect": "Sb vacancy", "ends_as": "Ge on Sb's site, 4.4 Å from a vacancy of Ge", "charge": 0}, "method": {"name": "r²SCAN+rVV10 supercell, relaxed in a fixed cell", "program": "dft", "known_error": "In 25 pure metals the vacancy's energy was 0.3 eV from the measured one on average and up to 1.1 eV off, and five vacancies other than O's in compounds with a gap were 0.2 to 1.1 eV too low; no alloy or metallic compound was checked, and of magnetic compounds only two oxides, whose O vacancies were 0.3 and 0.9 eV too high."}, "notes": ["It is in a supercell of 63 atoms that repeats every 12.8 Å.", "This functional tends to spread holes that may really be localised, with a distortion and a deep level, and no starting structure was made to localise a single one.", "Only the neutral defect was calculated, though in a crystal with a gap a charged one may cost less.", "The values leave out spin–orbit coupling.", "The remaining notes are on the crystal's structure and ground state.", "Without spin–orbit coupling, a narrow gap in r²SCAN+rVV10 of a compound of Sb, Te, Hg or Tl can be too wide as well as too narrow.", "With spin–orbit coupling a gap in r²SCAN+rVV10 is usually too narrow, so it needn't be nearer the real one than the gap without."], "caution": "Some of these results are doubtful; see the notes after them.", "structure": {"cell": {"a": 4.26, "c": 41.382}, "sites": [["Ge", "3a", 0, 0, 0], ["Sb", "6c", 0, 0, 0.4224], ["Te", "6c", 0, 0, 0.1302], ["Te", "6c", 0, 0, 0.2928]], "relaxed_in": "r²SCAN+rVV10", "starting_structure": "a calculated one from the Alexandria database"}, "values": {"formation_energy_with_its_atom_put_in_its_element_eV": -0.03, "the_same_with_no_atom_moved_eV": 1.0, "element_as": "rhombohedral Sb (space group R-3m)", "change_of_net_moment_muB": null}, "ground_state": {"method": "r²SCAN+rVV10", "program": "dft", "energy_above_hull_meV_per_atom": 8, "magnetic_order": "none"}, "notes_on_the_results": {"notes": ["Since its energy is below zero, the perfect crystal would give up some Sb to the element.", "Relaxing moves the nearest atoms: 6 Te by 0.05 Å inwards on average. One Ge atom moves into the empty site and leaves its own, so the defect is an antisite, 4.4 Å from a vacancy of Ge. The distances that shorten by 0.4 Å or more, to under 3.6 Å, are 2 Ge–Te from 6.87 to 2.83 Å, 1 Ge–Te from 5.39 to 2.85 Å and 1 Ge–Te from 5.20 to 3.24 Å.", "It has no moment in this cell, where both spins share an odd number of electrons equally, though a lone vacancy would have at least one unpaired. The crystal's gap in r²SCAN+rVV10 is 0.33 eV, and the vacancy leaves 3.0 holes in the valence band or near it. Electrons or holes crowd the band of so small a cell, and an estimate of that, 0.81 eV, has been taken off the energy. Even so, the vacancy's energy can lie 0.5 eV from a lone one's.", "A learned potential (PET-OMat) gave DFT its first guess, and found no other low minimum by pushing the atoms around this vacancy. Three further starting structures for DFT had a new bond between two of the vacancy's anions. Those gave no clearly lower form. The potential also relaxed nearby atoms of other elements into the empty site. Only its lowest result was a further starting structure for DFT, with one Ge moved in from 4.4 Å away. That led to the lowest form. No run began with a new bond between the anions around the site that the Ge left, which might lower the form with the moved Ge. A form with the site still empty could persist behind a barrier, which wasn't calculated. Such a search can miss a still lower form. Also relaxed: the same site from its first guess, 0.36 eV higher (its largest move is Ge's 0.19 Å)."]}, "run_times": {"this_property": ["The learned potential PET-OMat, relaxations of a supercell with a vacancy (62 atoms, 1 defect position): 38 s on 16 vCPUs (AMD EPYC).", "r²SCAN+rVV10 relaxation in a fixed cell, 6 runs (6 k-points): from 89 s (62 atoms, 6 steps) to 3.6 min (63 atoms, 6 steps) on 16 vCPUs, summing to 12 min.", "r²SCAN+rVV10 single point, 14 runs (62 atoms): from 40 s (6 k-points) to 4.2 min (6 k-points, spin-polarised) on 16 vCPUs, summing to 27 min.", "r²SCAN+rVV10 single point, 3 runs: from 11 s (7 atoms, 54 k-points) to 4.8 min (62 atoms, 3×3×3 k-mesh) on 4 vCPUs, summing to 5.4 min.", "Together these used 11 vCPU-hours.", "Its runs, timed or not, include those on the perfect crystal, but not any shared ones behind its element's energy.", "Besides those, the learned potential PET-OMat, relaxations with an atom of another element moved into the empty site: 10 min on 16 vCPUs (AMD EPYC), for 64 vacancies at once."]}}